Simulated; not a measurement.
{"formula": "Rb3IO5", "space_group": "Cmcm", "property": "lattice thermal conductivity", "of": {"temperature_K": 300}, "method": {"name": "harmonic phonons by finite displacements in r²SCAN", "program": "Our DFT code for the forces and phonopy 4.13 for the interpolation, with our own scripts for the force constants and sums", "known_error": "In our tests of r²SCAN, 11 of 136 crystals with a measured structure had an imaginary mode, and in 7 crystals whose lowest mode was at 20i to 73i cm⁻¹, VASP's lay within 9 cm⁻¹ of it."}, "notes": ["Wavevectors q are in the reciprocal axes of the conventional cell.", "The values leave out spin–orbit coupling.", "The remaining notes are on the crystal's structure and ground state.", "The gap in r²SCAN is typically 20 to 30% too narrow, by our tests."], "caution": "Some of these results are doubtful; see the notes after them.", "values": {"conductivity_W_per_m_K": null}, "structure": {"cell": {"a": 9.315, "b": 8.506, "c": 8.828}, "sites": [["Rb", "4c", 0, 0.197, 0.25], ["Rb", "8e", 0.2679, 0, 0], ["I", "4c", 0, 0.7369, 0.25], ["O", "4c", 0, 0.5216, 0.25], ["O", "8f", 0, 0.1639, 0.566], ["O", "8g", 0.1999, 0.741, 0.25]], "relaxed_in": "r²SCAN", "starting_structure": "a calculated one from the Materials Cloud three-dimensional crystals database, as copied in the data set Massive Atomic Diversity"}, "ground_state": {"method": "r²SCAN", "program": "our DFT code", "energy_above_hull_meV_per_atom": 0, "magnetic_order": "none"}, "notes_on_the_results": {"notes": ["No conductivity was calculated, since the Boltzmann equation needs every phonon to be real.", "There are imaginary modes at 2 of the 6 wavevectors that were calculated. The lowest calculated mode is 31i cm⁻¹ at the zone-boundary point q = (1, 0, 0). It has 56% of its kinetic energy on O and 41% on Rb. O moves furthest. So the crystal would distort at 0 K, unless zero-point motion prevents it. Heat can make such a structure stable, which harmonic phonons can't show."]}, "run_times": {"this_property": ["Our DFT code, r²SCAN single point (18 atoms, 64 k-points): 23 s on 4 vCPUs (AMD EPYC).", "Our DFT code, r²SCAN single point, 73 runs: from 7 s (18 atoms, 64 k-points) to 32 s (36 atoms, 32 k-points) on 16 vCPUs, summing to 28 min.", "Our DFT code, r²SCAN DFPT permittivity and Born charges with their ground state (18 atoms, 63 k-points, further k-points of its own for the field's response): 14 s on 16 vCPUs (Intel Xeon).", "phonopy, phonon spectrum and thermal properties from given force constants (18 atoms): 3 s on 4 vCPUs (AMD EPYC).", "phonopy, phonon density of states from given force constants (18 atoms): 2 s on 4 vCPUs (AMD EPYC).", "Together these used 7.5 vCPU-hours."]}}